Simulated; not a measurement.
{"formula": "Ti6Al2N", "space_group": "I4/mmm", "property": "orbital make-up of the electronic states", "method": {"name": "r²SCAN, with Löwdin's projections of the states", "program": "our DFT code", "known_error": "In our tests on 61 crystals, our DFT code and VASP agreed within 0.05 eV on a centre and 1 point on a share nine times in ten, but another choice of orbitals often changes a share by 10 to 60% of itself, and typically moves a centre by 0.1 eV, or by 0.3 for an early metal's d and 0.7 for a metal's p."}, "notes": ["Our DFT code projects the states on free atoms' orbitals, made orthogonal by Löwdin's method, and our own script averages over energy, so counts and shares are approximate.", "A shell's centre is the mean energy of the middle 80% of its filled states, over all its element's atoms, and its marks are the means around their 10% and 90% points. Its count includes its share of the bonds, so a formally empty shell has one too.", "What a shell has below the lowest energy that is counted, as in the 2s bands of N, O and F, is left out, so its count can be short.", "Energies are from the Fermi level, and states are counted down to −12 eV. A shell may have gaps between its marks, so its centre is a mean and needn't be a level. Weight in a distant band can pull a mark far out, and the centre too.", "Densities of states are of both spins, and are converged to about 5%, except beside narrow peaks and in dips. Those at the Fermi level are averaged over about 0.1 eV, so beside a steep edge they take in its tail.", "The rest of the states lies in shells that aren't named, such as most elements' outer s, or in no orbital, as between the atoms. Most metals' empty p shells aren't projected on, so their neighbours' counts and shares take in part of that weight."], "caution": "The crystal's structure or ground state is in some doubt; see the notes after the results.", "structure": {"cell": {"a": 5.845, "c": 7.949}, "sites": [["Ti", "4e", 0, 0, 0.2642], ["Ti", "8h", 0.2516, 0.2516, 0], ["Al", "4d", 0, 0.5, 0.25], ["N", "2a", 0, 0, 0]], "relaxed_in": "r²SCAN", "starting_structure": "a calculated one from the Alexandria database"}, "values": {"filled_shells": {"Ti 3d": {"electrons_per_atom": 2.9, "centre_eV": -1.4, "lower_mark_eV": -4.5, "upper_mark_eV": -0.2}, "Al 3p": {"electrons_per_atom": 2.6, "centre_eV": -2.25, "lower_mark_eV": -4.5, "upper_mark_eV": -1.2}, "N 2p": {"electrons_per_atom": 4.2, "centre_eV": -5.1, "lower_mark_eV": -6.0, "upper_mark_eV": -2.8}}, "states_at_the_fermi_level_per_eV_per_atom": 0.87, "mean_states_per_eV_per_atom_in_ranges_from_the_fermi_level": {"−1.5 to 0 eV": 0.88, "−0.3 to 0 eV": 1.55, "0 to 0.3 eV": 0.52, "0 to 1.5 eV": 0.88}, "shares_at_the_fermi_level_percent": {"Ti 3d": 88, "Al 3p": 4, "N 2p": 2, "the rest": 7}, "states_at_the_fermi_level_per_eV_per_atom_of_its_element": {"Ti 3d": 1.15, "Al 3p": 0.14, "N 2p": 0.12}}, "ground_state": {"method": "r²SCAN", "program": "our DFT code", "energy_above_hull_meV_per_atom": 45, "magnetic_order": "ferromagnetic", "kind_of_order_is_decided_in_this_method": false}, "notes_on_the_results": {"notes": ["Within 1.5 eV of the Fermi level the density of states, per eV and atom and averaged over about 0.1 eV, is highest (1.67) at −0.20 eV. It stays above half of that from −0.42 to +0.03 eV. Within 1.5 eV of the Fermi level it is lowest (0.33) at −1.05 eV.", "The remaining notes are on the crystal's structure and ground state.", "Another structure of this formula, one built by analogy with a form of Ti₆Sn₂N, in space group P-3m1, lies 36 meV per atom below the crystal.", "The magnetic order is undecided, since the lowest states are too close to rank with confidence. DFT often gives a metal weak moments that the real one lacks, so this one's may not be real."]}, "run_times": {"this_property": ["Our DFT code, r²SCAN single point with density of states (9 atoms, 9×9×9 k-mesh, 16×16×16 k-mesh for the density of states, spin-polarised): 44 s on 16 vCPUs (AMD EPYC)."]}}